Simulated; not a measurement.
{"molecule": "ScBr3", "what": "The cross section and rate for the ionisation of scandium tribromide by electrons, with its polarisability, in the gas", "formula": "Br3Sc", "about": "Each species is calculated as one molecule in vacuum, in its lowest form found. Molecules are chosen to fill series, and some have never been made.", "series": ["The ions of MBr3, in the gas", "The ions of ScX3, in the gas", "The ions of ScCp₃₋ₙBrₙ, in the gas", "The ions of ScCl₃₋ₙBrₙ, in the gas", "The ions of ScBrₙ, in the gas", "The ions of ScBr₃₋ₙ(NH2)ₙ, in the gas"], "method": {"structure": "The lowest form found of the neutral, a singlet, from starts that the learned potential OrbMol-v2 proposed. It was relaxed in ωB97X-D3(BJ), in PySCF.", "cross_section": "The binary-encounter-Bethe (BEB) model of Kim and Rudd (Phys. Rev. A 50, 3954), a formula with no fitted constant, on the binding and kinetic energies of Hartree–Fock orbitals from PySCF 2.15.1. Those are in def2-TZVP. The level with the largest share (94%) of the orbital that ωB97X-D3(BJ)'s ion lacks is moved to ωB97M-V's vertical ionisation energy, as is any that lies above that, and the others keep Hartree–Fock's energies, which are often too deep. The rates depend strongly on those levels, so they're rougher than the peak. It's the total over all the ions that a collision gives, but leaves out excitation followed by autoionisation. Orbitals of like energies are listed together. Atoms beyond Ne have that basis uncontracted, and SBKJC core potentials, after Huo and Kim (Chem. Phys. Lett. 319, 576). Ionisation from those cores is left out.", "on_G₀W₀'s_levels": "The same sum, on ωB97X-D3(BJ)'s orbitals in that basis, with their binding energies from PySCF's G₀W₀ (density-fitted, by analytic continuation), and with no level moved. Each estimates a band of the photoelectron spectrum, without spin–orbit coupling, though beyond about 20 eV a real band often breaks up into satellites. Levels that DFT puts deeper than 40 eV only keep DFT's energies, and are marked so. A level's make-up is Löwdin's, in the free atoms' orbitals.", "dipole_and_polarisability": "ωB97M-V without its VV10 term, in PySCF, with all electrons in x2c-TZVPPall and diffuse functions. The polarisability is the electronic part alone, from the dipole in small static fields."}, "checks_against_measurements": ["On 1 measured peak cross section of a transition metal's compound, BEB on Hartree–Fock's levels is off by 0.30 Å² (2.0%), but that is too few to judge. BEB on G₀W₀'s levels is off by 9.7%.", "The rates, and the cross sections away from the peak, aren't checked.", "On 23 measured first photoelectron bands of transition metals' compounds (mostly closed shells), G₀W₀ is off by a mean of 0.25 eV (2.6%) and at most 0.7 eV, which passes the limit of 5% that was set beforehand. Their deeper levels aren't checked.", "On 16 measured polarisabilities (of hydrides, halides, three metallocenes and OsO4), ωB97M-V is off by a mean of 0.31 Å³ (3.6%), which passes the limit of 6% that was set beforehand, as do its trends. It had no case like this one, so this counts as unchecked."], "vertical_ionisation_energy_eV": {"ωB97M-V": 10.73, "PBE0-D3(BJ)": 10.26, "r²SCAN-D4": 10.06, "B2GP-PLYP-D3(BJ)": 10.55, "CCSD(T)": 10.77}, "Hartree–Fock_orbitals_[binding_eV,kinetic_eV,electrons]": [[11.3, 18.2, 2, "moved to the ionisation energy"], [12.0, 17.4, 10], [12.7, 23.2, 4], [13.5, 19.2, 2], [27.9, 14.2, 6], [47.0, 57.2, 6], [74.7, 32.6, 2]], "BEB_cross_section_Å²": {"12 eV": 0.22, "15 eV": 2.88, "20 eV": 6.94, "30 eV": 11.4, "50 eV": 14.4, "70 eV": 14.6, "100 eV": 13.7, "200 eV": 10.4, "500 eV": 5.88, "1000 eV": 3.51}, "its_peak": {"eV": 63, "Å²": 14.7}, "BEB_rate_coefficient_for_Maxwellian_electrons_m³_per_s": {"kT = 2 eV": {"value": 3.6e-16, "with_the_methods'_highest_and_lowest_ionisation_energies": [3.6e-16, 4.2e-16]}, "kT = 3 eV": {"value": 3.4e-15, "with_the_methods'_highest_and_lowest_ionisation_energies": [3.4e-15, 3.7e-15]}, "kT = 5 eV": {"value": 2.3e-14, "with_the_methods'_highest_and_lowest_ionisation_energies": [2.3e-14, 2.4e-14]}, "kT = 10 eV": {"value": 1.2e-13, "with_the_methods'_highest_and_lowest_ionisation_energies": [1.2e-13, 1.2e-13]}}, "on_G₀W₀'s_levels": {"G₀W₀_levels_[binding_eV,kinetic_eV,electrons,make-up]": [[10.8, 18.5, 2, "100% Br 4p"], [11.3, 19.3, 4, "85% Br 4p"], [11.4, 17.5, 6, "95% Br 4p"], [11.9, 25.3, 4, "83% Br 4p"], [12.7, 20.1, 2, "84% Br 4p"], [23.6, 14.9, 4, "93% Br 4s"], [24.0, 13.7, 2, "85% Br 4s"], [41.1, 56.5, 6, "99% Sc 3p", "DFT's"], [64.1, 32.3, 2, "99% Sc 3s", "DFT's"]], "BEB_cross_section_Å²": {"12 eV": 0.59, "15 eV": 3.76, "20 eV": 8.03, "30 eV": 12.9, "50 eV": 16.0, "70 eV": 16.1, "100 eV": 15.1, "200 eV": 11.3, "500 eV": 6.38, "1000 eV": 3.8}, "its_peak": {"eV": 61, "Å²": 16.2}, "BEB_rate_coefficient_for_Maxwellian_electrons_m³_per_s": {"kT = 2 eV": 4.9e-16, "kT = 3 eV": 4.3e-15, "kT = 5 eV": 2.8e-14, "kT = 10 eV": 1.3e-13}, "agreement": "Its first level, at 10.76 eV, is within 1% of ωB97M-V's vertical ionisation energy without its spin–orbit shift. Its peak is 10% above that on Hartree–Fock's levels, and its rate at kT = 3 eV is 27% above theirs."}, "in_ωB97M-V": {"dipole_moment_D": 0.01, "mean_polarisability_Å³": 14.9}, "atoms_in_ωB97X-D3(BJ)_Å": "Sc 0.000 0.000 0.000; Br -1.565 -0.986 -1.547; Br -0.697 0.552 2.241; Br 2.269 0.435 -0.688", "run_times": ["ωB97X-D3(BJ) relaxations of a neutral species, with its vibrations, and its single points in four functionals and with spin–orbit coupling, and its ions at that structure, its Hartree–Fock orbitals and its dipole in small fields, in PySCF (4 atoms): 1,074 s on 4 vCPUs (AMD EPYC).", "ωB97X-D3(BJ) single points of a neutral and its cation, with the neutral's Hartree–Fock orbitals and G0W0 levels, in PySCF (4 atoms): 126 s on 4 vCPUs (AMD EPYC)."]}